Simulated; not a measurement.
{"formula": "Mg4Te3Se", "space_group": "R3m", "property": "Seebeck coefficient against doping and temperature", "of": {"carriers": "holes"}, "method": {"name": "Boltzmann equation at a constant relaxation time, on r²SCAN's bands with spin–orbit coupling and without rVV10", "program": "The DFT code and BoltzTraP2 26.3.1", "known_error": "In our only tests with gaps over 1 eV in r²SCAN, on three oxides and TiCoSb, whose gaps reach 2.2 eV, it fell short of all 14 measured coefficients, typically by a third. Our checks add no k-points between the lines that a note describes, so a value can occasionally be off by several times what they show, above all where many bands cross near an edge, as in a supercell."}, "notes": ["Each mass is that of one parabolic band with as many holes and the same conductivity or Seebeck coefficient.", "While one sign of carrier conducts, the coefficient depends on how the relaxation time changes with energy, and not on its length. The second set of values has scattering in proportion to the density of states, which in doped crystals missed measurements by more, nearly always falling short, and sometimes had the wrong sign.", "Doping only moves the Fermi level in the static crystal's bands, which is crude at 10²¹ per cm³. Phonon drag and polarons are left out, and whether the crystal can be so doped or so heated isn't calculated.", "The remaining notes are on the crystal's structure and ground state.", "The gap in r²SCAN+rVV10 is typically 20 to 30% too narrow, by our tests.", "With spin–orbit coupling a gap in r²SCAN+rVV10 is usually too narrow, so it needn't be nearer the real one than the gap without."], "caution": "Some of these results are doubtful; see the notes after them.", "values": {"net_doping_per_cm3": [1e+18, 1e+19, 1e+20, 1e+21], "seebeck_coefficient_microvolt_per_K": {"300 K": [457, 260, 87, 50], "600 K": [555, 359, 182, 93], "900 K": [639, 442, 258, 129]}, "seebeck_coefficient_with_scattering_by_density_of_states_microvolt_per_K": {"300 K": [426, 230, 45, 16], "600 K": [495, 297, 106, 28], "900 K": [550, 352, 161, 44]}, "seebeck_coefficient_by_axis_microvolt_per_K": {"a": {"300 K": [457, 260, 86, 48], "600 K": [553, 356, 179, 90], "900 K": [635, 438, 253, 126]}, "c": {"300 K": [433, 255, 250, 78], "600 K": [746, 551, 364, 133], "900 K": [794, 595, 393, 175]}}, "conductivity_over_relaxation_time_1e18_per_ohm_m_s": {"300 K": [0.04, 0.39, 3.1, 18], "600 K": [0.03, 0.29, 2.5, 18], "900 K": [0.024, 0.23, 2.2, 17]}, "conductivity_over_relaxation_time_by_axis_1e18_per_ohm_m_s": {"a": {"300 K": [0.06, 0.58, 4.6, 25], "600 K": [0.044, 0.43, 3.8, 25], "900 K": [0.035, 0.34, 3.2, 24]}, "c": {"300 K": [0.00062, 0.0054, 0.047, 3.6], "600 K": [0.0011, 0.011, 0.14, 3.5], "900 K": [0.002, 0.02, 0.22, 3.4]}}, "fermi_level_below_the_valence_band_top_eV": {"300 K": [-0.08, -0.02, 0.08, 0.29], "600 K": [-0.22, -0.1, 0.04, 0.27], "900 K": [-0.39, -0.21, -0.02, 0.25]}, "conductivity_mass_in_electron_masses": {"300 K": [0.7, 0.72, 0.92, 1.6], "600 K": [0.95, 0.97, 1.1, 1.6], "900 K": [1.2, 1.2, 1.3, 1.6]}, "seebeck_mass_in_electron_masses": {"300 K": [0.75, 0.74, 0.66, 1.7], "600 K": [0.81, 0.81, 0.88, 1.6], "900 K": [1.0, 1.0, 1.1, 1.7]}, "highest_power_factor_over_relaxation_time_1e10_W_per_m_K2_s": {"300 K": 4.5, "600 K": 15, "900 K": 28}, "doping_at_that_power_factor_per_cm3": {"300 K": 1e+21, "600 K": 1e+21, "900 K": 1e+21}, "seebeck_coefficient_at_that_power_factor_microvolt_per_K": {"300 K": 50, "600 K": 93, "900 K": 129}, "with_a_coefficient_of_at_least_100_microvolt_per_K": {"highest_power_factor_over_relaxation_time_1e10_W_per_m_K2_s": {"300 K": 3.2, "600 K": 15}, "doping_at_that_power_factor_per_cm3": {"300 K": 3e+19, "600 K": 8e+20}, "seebeck_coefficient_at_that_power_factor_microvolt_per_K": {"300 K": 172, "600 K": 101}}, "gap_of_these_bands_eV": 2.36}, "structure": {"cell": {"a": 4.46, "c": 43.801}, "sites": [["Mg", "3a", 0, 0, 0], ["Mg", "3a", 0, 0, 0.247], ["Mg", "3a", 0, 0, 0.4941], ["Mg", "3a", 0, 0, 0.741], ["Te", "3a", 0, 0, 0.1835], ["Te", "3a", 0, 0, 0.4305], ["Te", "3a", 0, 0, 0.9364], ["Se", "3a", 0, 0, 0.6824]], "relaxed_in": "r²SCAN+rVV10", "starting_structure": "a calculated one from the Alexandria database"}, "ground_state": {"method": "r²SCAN+rVV10", "program": "dft", "energy_above_hull_meV_per_atom": 26, "magnetic_order": "none"}, "notes_on_the_results": {"notes": ["The bands have a gap of 2.36 eV, against a gap of 2.62 eV without spin–orbit coupling.", "The sums count the calculated bands' states within 1.2 eV of the band edges, with BoltzTraP2's limit on the Fermi function's argument (fd._FD_XMAX) set to 60. For the second set, our script finds the mean squared velocity at each energy in bins of 0.005 meV, on up to eight randomly shifted k-meshes.", "BoltzTraP2 interpolated the bands from 413 k-points that symmetry leaves distinct, and misses further points near the edges by about 1 meV. The crystal's lattice planes lie up to 14.6 Å apart, so each k-point near a band edge was put on a line of 16 across the zone, at right angles to those planes. As a check, the sums were repeated with lines of half as many, and with a Fourier series that is smoother from one line to the next, each time with other random shifts. That changes the given tables of Seebeck coefficients and conductivities by 1% or less, with a coefficient's size taken as at least 86 μV/K and at most 500.", "The values without an axis are for grains of all orientations side by side. It can conduct under 5% as well along c as it does at best, so the coefficient there is of little use.", "The highest power factor is sought among the dopings of 10¹⁷ to 10²¹ per cm³ that give the coefficient the carriers' own sign, and leave the Fermi level within 0.5 eV of the gap. At 300, 600 and 900 K it is still rising at one of those limits. At 300 and 600 K its coefficient is under 100 μV/K in size, so the carriers' own conduction of heat would leave a poor thermoelectric.", "The remaining notes are on the crystal's structure and ground state.", "Another structure of this formula, one from the Materials Project in space group P-4m2, lies 7 meV per atom below the crystal."]}, "run_times": {"this_property": ["r²SCAN single point, 2 runs (8 atoms): 7 s (49 k-points) and 14 s (169 k-points) on 4 vCPUs (AMD EPYC).", "r²SCAN single point with band energies, 2 runs (8 atoms, 49 k-points): 9 s (bands at 8 k-points) and 15 s (bands at 41 k-points) on 4 vCPUs (AMD EPYC).", "r²SCAN+SOC single point with band energies, 3 runs (8 atoms, 49 k-points): from 11 s (bands at 21 k-points) to 18 s (bands at 40 k-points) on 16 vCPUs (AMD EPYC), summing to 45 s.", "r²SCAN+SOC single point with band energies, 2 runs (8 atoms, 49 k-points): 4.2 min (bands at 179 k-points) and 4.3 min (bands at 180 k-points) on 4 vCPUs (Intel Xeon).", "BoltzTraP2, band interpolation and Boltzmann transport, 3 runs (8 atoms, 18 bands): from 28 s (213 irreducible k-points) to 41 s (413 irreducible k-points) on 4 vCPUs (AMD EPYC), summing to 1.8 min.", "Together these used 56 vCPU-minutes."]}}